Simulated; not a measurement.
{"formula": "TlEuW2O8", "space_group": "C2/c", "property": "Mössbauer parameters", "of": {"nucleus": "151Eu"}, "method": {"name": "r²SCAN", "program": "dft", "known_error": "In our tests its isomer shifts missed 26 measured ones by 1.3 mm/s on average, of a range of 14."}, "notes": ["The parameters are for atoms at rest. Velocities are for the γ ray of 21.54 keV. The coupling is eQVzz, for the ground level's tabulated quadrupole moment Q of +903 mb (Stone, IAEA, INDC(NDS)-0833, 2021).", "The isomer shift is against EuF₃, from the density at the nucleus by a straight line that is fitted to the measured shifts of 26 sites. It spreads the shifts of Eu(II) about half as widely again as they are measured. For Eu(III) it has held only in oxides and a fluoride. Beside Cl and Br, r²SCAN left that ion partly divalent, and its shift 4 mm/s too low. We haven't compared this nucleus's calculated couplings with measured ones.", "Spin–orbit coupling is left out, which can move the gradients at and beside Tl, Eu and W. In our tests it moved some heavy elements' by next to nothing, and Bi's in Bi₂Se₃ by over half.", "The gradients are those of the magnetic state, whose order, uneven filling of the orbitals or slight distortion can give a site a gradient or an asymmetry that the structure's symmetry forbids.", "The line was fitted to shifts from −13.6 to +0.8 mm/s, so one outside that range may be further off.", "The remaining notes are on the crystal's structure and ground state.", "r²SCAN puts Eu's filled 4f levels too high, which narrows the gap of a compound of divalent Eu or closes it, and its volume can be 5% too small. It also binds trivalent Eu too weakly, by about 0.6 eV for each Eu atom beyond its usual error, in our test against measurement.", "Beside the open 4f shell of trivalent Ce, Eu or Yb, the gap in r²SCAN usually opens at the 4f levels, and was 4 to 8 times too narrow in our tests on five oxides.", "r²SCAN can choose the wrong magnetic order, or give one to a crystal that really has none."], "caution": "The crystal's structure or ground state is in some doubt; see the notes after the results.", "values": {"sites": {"Eu": {"isomer_shift_mm_per_s": 1.8, "quadrupole_coupling_mm_per_s": null}}}, "structure": {"cell": {"a": 10.745, "b": 10.61, "c": 7.593, "beta": 130.56}, "sites": [["Tl", "4e", 0, 0.2062, 0.25], ["Eu", "4e", 0, 0.7721, 0.25], ["W", "8f", 0.1948, 0.4992, 0.7329], ["O", "8f", 0.0253, 0.3941, 0.9744], ["O", "8f", 0.1299, 0.0785, 0.6916], ["O", "8f", 0.1888, 0.4288, 0.4401], ["O", "8f", 0.2299, 0.1564, 0.1331]], "relaxed_in": "r²SCAN", "starting_structure": "a calculated one from the Materials Project"}, "ground_state": {"method": "r²SCAN", "program": "dft", "energy_above_hull_meV_per_atom": 0, "magnetic_order": "ferromagnetic", "kind_of_order_is_decided_in_this_method": false}, "notes_on_the_results": {"notes": ["At Eu the calculation gives a quadrupole coupling eQVzz of +8.78 mm/s, from Vzz = +6.98 at 47° to its shortest bond (to O) and η = 0.58, with Vzz in 10²¹ V/m².", "No quadrupole coupling is given as a value, since the f shell isn't half full, and this calculation can't be relied on for which of its orbitals are filled.", "No hyperfine field is given, since in our tests at Eu and Gd its contact part was 3 to 8 times the whole measured field.", "The remaining notes are on the crystal's structure and ground state.", "Its Eu has a moment of about 6 μB, which marks it as trivalent, or nearly so. The real trivalent ion has no moment in its ground state, since its orbital moment, which is left out here, cancels its spin. r²SCAN also puts its one empty majority-spin 4f level at or just above the Fermi level, which closes any real gap or makes it far too narrow.", "The magnetic order is undecided, since the lowest states are too close to rank with confidence."]}, "run_times": {"this_property": ["r²SCAN single point with electric field gradients (24 atoms, 5×5×5 k-mesh, spin-polarised): 1.8 min on 16 vCPUs (Intel Xeon)."]}}